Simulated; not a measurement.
{"series": "A free film of a compound in the phase α-PbO₂-type (Pbcn) with (100) faces, 5 layers of cations thick, at its crystal's own lattice, bare", "what_changes": "the compound", "about": "These values are gathered from the members' own records, and the series may have further members that aren't given here. A pair of members is compared in the methods that have both. The methods disagree on it if two put it in opposite orders, each by more than any stated margin, and it's otherwise too close to tell if one is within that margin. Signs are counted likewise. A percentage is null where the mean size is within the margin. Agreement between methods doesn't show that they're right.", "quantities": [{"quantity": "the mean surface energy of its two faces, in J/m²", "methods_and_checks": ["Single points, in VASP unless another code is named, on r²SCAN+rVV10 structures that the learned potential PET-MAD searched, at 0 K with static nuclei. One-shot HSE06 is HSE06's energy and levels on r²SCAN+rVV10's orbitals, without self-consistency. r²SCAN+rVV10's bare surface energies, as means over Wulff shapes, against 17 measured on oxides, nearly all by calorimetry on powders: 28% off on average (our mark is 25%), and 7 are too large in size; the changes between them are 79% off (mark 50%), and 37 of 49 go the right way. This missed our marks. The measurements disagree too: monoclinic ZrO2 has 3.45 J/m² by its heat of solution (Radha et al., 2009), and 1.93 by that of adsorbing water (Drazin and Castro, 2015). r²SCAN+rVV10's shifts of the outer atoms, against 18 from diffraction on TiO2, Al2O3, MgO and ZnO: 64% off on average (our mark is 40%), and 12 are too large in size; 16 of 18 have the right sign. This missed our marks. A search with twice the effort, from another seed, found a lower form, by over 0.02 J/m², in 0 of 40 bare films that keep their phase. The largest gain was 0.00 J/m², or 0% of their mean surface energy. The records give the forms so found, but a film with no such start may have missed as much."], "members": [{"member": "TiO2", "r²SCAN+rVV10": 1.722, "r²SCAN": 1.476, "PBEsol": 1.298, "LDA": 1.511, "one-shot HSE06": 1.281, "HSE06": 1.286}, {"member": "GeO2", "r²SCAN+rVV10": 2.102, "r²SCAN": 1.815, "PBEsol": 1.632, "LDA": 1.917, "one-shot HSE06": 1.643}], "agreement": {"margin": 0.02, "all methods": {"on_each_member's_sign": {"agree": 2, "disagree": 0}, "on_each_pair's_order": {"agree": 1, "disagree": 0}}, "r²SCAN against r²SCAN+rVV10": {"on_each_member's_sign": {"agree": 2, "disagree": 0}, "on_each_pair's_order": {"agree": 1, "disagree": 0}, "mean_difference": -0.266, "mean_absolute_difference_as_percent_of_the_mean_size": 13.9, "mean_absolute_difference_in_changes_between_members_as_percent_of_their_mean_size": 10.8}, "PBEsol against r²SCAN+rVV10": {"on_each_member's_sign": {"agree": 2, "disagree": 0}, "on_each_pair's_order": {"agree": 1, "disagree": 0}, "mean_difference": -0.447, "mean_absolute_difference_as_percent_of_the_mean_size": 23.4, "mean_absolute_difference_in_changes_between_members_as_percent_of_their_mean_size": 12.1}, "LDA against r²SCAN+rVV10": {"on_each_member's_sign": {"agree": 2, "disagree": 0}, "on_each_pair's_order": {"agree": 1, "disagree": 0}, "mean_difference": -0.198, "mean_absolute_difference_as_percent_of_the_mean_size": 10.4, "mean_absolute_difference_in_changes_between_members_as_percent_of_their_mean_size": 6.8}, "one-shot HSE06 against r²SCAN+rVV10": {"on_each_member's_sign": {"agree": 2, "disagree": 0}, "on_each_pair's_order": {"agree": 1, "disagree": 0}, "mean_difference": -0.45, "mean_absolute_difference_as_percent_of_the_mean_size": 23.5, "mean_absolute_difference_in_changes_between_members_as_percent_of_their_mean_size": 4.7}}}, {"quantity": "the film's energy over the compound's usual crystal, in meV per cation", "methods_and_checks": ["Single points, in VASP unless another code is named, on r²SCAN+rVV10 structures that the learned potential PET-MAD searched, at 0 K with static nuclei. One-shot HSE06 is HSE06's energy and levels on r²SCAN+rVV10's orbitals, without self-consistency. r²SCAN+rVV10's bare surface energies, as means over Wulff shapes, against 17 measured on oxides, nearly all by calorimetry on powders: 28% off on average (our mark is 25%), and 7 are too large in size; the changes between them are 79% off (mark 50%), and 37 of 49 go the right way. This missed our marks. The measurements disagree too: monoclinic ZrO2 has 3.45 J/m² by its heat of solution (Radha et al., 2009), and 1.93 by that of adsorbing water (Drazin and Castro, 2015). r²SCAN+rVV10's shifts of the outer atoms, against 18 from diffraction on TiO2, Al2O3, MgO and ZnO: 64% off on average (our mark is 40%), and 12 are too large in size; 16 of 18 have the right sign. This missed our marks. A search with twice the effort, from another seed, found a lower form, by over 0.02 J/m², in 0 of 40 bare films that keep their phase. The largest gain was 0.00 J/m², or 0% of their mean surface energy. The records give the forms so found, but a film with no such start may have missed as much."], "members": [{"member": "TiO2", "r²SCAN+rVV10": 550.6, "r²SCAN": 475.2, "PBEsol": 412.0, "LDA": 478.3, "one-shot HSE06": 420.7, "HSE06": 424.5}, {"member": "GeO2", "r²SCAN+rVV10": 766.5, "r²SCAN": 684.4, "PBEsol": 615.8, "LDA": 699.5, "one-shot HSE06": 636.1}], "agreement": {"margin": 3.0, "all methods": {"on_each_member's_sign": {"agree": 2, "disagree": 0}, "on_each_pair's_order": {"agree": 1, "disagree": 0}}, "r²SCAN against r²SCAN+rVV10": {"on_each_member's_sign": {"agree": 2, "disagree": 0}, "on_each_pair's_order": {"agree": 1, "disagree": 0}, "mean_difference": -78.8, "mean_absolute_difference_as_percent_of_the_mean_size": 12.0, "mean_absolute_difference_in_changes_between_members_as_percent_of_their_mean_size": 3.1}, "PBEsol against r²SCAN+rVV10": {"on_each_member's_sign": {"agree": 2, "disagree": 0}, "on_each_pair's_order": {"agree": 1, "disagree": 0}, "mean_difference": -145.0, "mean_absolute_difference_as_percent_of_the_mean_size": 22.0, "mean_absolute_difference_in_changes_between_members_as_percent_of_their_mean_size": 5.6}, "LDA against r²SCAN+rVV10": {"on_each_member's_sign": {"agree": 2, "disagree": 0}, "on_each_pair's_order": {"agree": 1, "disagree": 0}, "mean_difference": -69.7, "mean_absolute_difference_as_percent_of_the_mean_size": 10.6, "mean_absolute_difference_in_changes_between_members_as_percent_of_their_mean_size": 2.5}, "one-shot HSE06 against r²SCAN+rVV10": {"on_each_member's_sign": {"agree": 2, "disagree": 0}, "on_each_pair's_order": {"agree": 1, "disagree": 0}, "mean_difference": -130.0, "mean_absolute_difference_as_percent_of_the_mean_size": 19.8, "mean_absolute_difference_in_changes_between_members_as_percent_of_their_mean_size": 0.2}}}, {"quantity": "the film's gap, in eV", "methods_and_checks": ["Single points, in VASP unless another code is named, on r²SCAN+rVV10 structures that the learned potential PET-MAD searched, at 0 K with static nuclei. One-shot HSE06 is HSE06's energy and levels on r²SCAN+rVV10's orbitals, without self-consistency. The crystals' ionisation energies in HSE06, one-shot or self-consistent, against 9 from photoemission on oxides and GaN: 7% off on average (our mark is 10%), and 3 are too large in size; the changes between them are 71% off (mark 50%), and 24 of 27 go the right way. This missed our marks. A search with twice the effort, from another seed, found a lower form, by over 0.02 J/m², in 0 of 40 bare films that keep their phase. The largest gain was 0.00 J/m², or 0% of their mean surface energy. The records give the forms so found, but a film with no such start may have missed as much. One-shot gaps are wider than self-consistent ones by 10% in TiO2, 32% in CeO2, and within 5% of them in our other compounds that had both."], "members": [{"member": "TiO2", "r²SCAN+rVV10": 2.91, "one-shot HSE06": 4.48, "HSE06": 4.09}, {"member": "GeO2", "r²SCAN+rVV10": 2.43, "one-shot HSE06": 3.6}], "agreement": {"margin": 0.05, "all methods": {"on_each_member's_sign": {"agree": 2, "disagree": 0}, "on_each_pair's_order": {"agree": 1, "disagree": 0}}, "one-shot HSE06 against r²SCAN+rVV10": {"on_each_member's_sign": {"agree": 2, "disagree": 0}, "on_each_pair's_order": {"agree": 1, "disagree": 0}, "mean_difference": 1.37, "mean_absolute_difference_as_percent_of_the_mean_size": 51.3, "mean_absolute_difference_in_changes_between_members_as_percent_of_their_mean_size": 83.3}}}, {"quantity": "the crystal's ionisation energy through the film's faces, as their mean, in eV", "methods_and_checks": ["Single points, in VASP unless another code is named, on r²SCAN+rVV10 structures that the learned potential PET-MAD searched, at 0 K with static nuclei. One-shot HSE06 is HSE06's energy and levels on r²SCAN+rVV10's orbitals, without self-consistency. The crystals' ionisation energies in HSE06, one-shot or self-consistent, against 9 from photoemission on oxides and GaN: 7% off on average (our mark is 10%), and 3 are too large in size; the changes between them are 71% off (mark 50%), and 24 of 27 go the right way. This missed our marks. A search with twice the effort, from another seed, found a lower form, by over 0.02 J/m², in 0 of 40 bare films that keep their phase. The largest gain was 0.00 J/m², or 0% of their mean surface energy. The records give the forms so found, but a film with no such start may have missed as much. One-shot gaps are wider than self-consistent ones by 10% in TiO2, 32% in CeO2, and within 5% of them in our other compounds that had both."], "members": [{"member": "TiO2", "r²SCAN+rVV10": 8.19, "one-shot HSE06": 8.86, "HSE06": 8.95}, {"member": "GeO2", "r²SCAN+rVV10": 9.28, "one-shot HSE06": 10.12}], "agreement": {"margin": 0.05, "all methods": {"on_each_member's_sign": {"agree": 2, "disagree": 0}, "on_each_pair's_order": {"agree": 1, "disagree": 0}}, "one-shot HSE06 against r²SCAN+rVV10": {"on_each_member's_sign": {"agree": 2, "disagree": 0}, "on_each_pair's_order": {"agree": 1, "disagree": 0}, "mean_difference": 0.755, "mean_absolute_difference_as_percent_of_the_mean_size": 8.6, "mean_absolute_difference_in_changes_between_members_as_percent_of_their_mean_size": 15.6}}}, {"quantity": "the mean surface stress, in N/m", "methods_and_checks": ["Single points, in VASP unless another code is named, on r²SCAN+rVV10 structures that the learned potential PET-MAD searched, at 0 K with static nuclei. One-shot HSE06 is HSE06's energy and levels on r²SCAN+rVV10's orbitals, without self-consistency. It hasn't been checked against measurements. A search with twice the effort, from another seed, found a lower form, by over 0.02 J/m², in 0 of 40 bare films that keep their phase. The largest gain was 0.00 J/m², or 0% of their mean surface energy. The records give the forms so found, but a film with no such start may have missed as much."], "members": [{"member": "TiO2", "r²SCAN+rVV10": -3.54}, {"member": "GeO2", "r²SCAN+rVV10": -2.95}]}]}